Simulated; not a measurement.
{"formula": "Mg2Pt3Ge", "space_group": "R-3m", "property": "orbital make-up of the electronic states", "method": {"name": "r²SCAN, with Löwdin's projections of the states", "program": "our DFT code", "known_error": "In our tests on 61 crystals, our DFT code and VASP agreed within 0.05 eV on a centre and 1 point on a share nine times in ten, but another choice of orbitals often changes a share by 10 to 60% of itself, and typically moves a centre by 0.1 eV, or by 0.3 for an early metal's d and 0.7 for a metal's p."}, "notes": ["Our DFT code projects the states on free atoms' orbitals, made orthogonal by Löwdin's method, and our own script averages over energy, so counts and shares are approximate.", "A shell's centre is the mean energy of the middle 80% of its filled states, over all its element's atoms, and its marks are the means around their 10% and 90% points. Its count includes its share of the bonds, so a formally empty shell has one too.", "Energies are from the Fermi level, and states are counted down to −12 eV, or −17 for Ge 4s and Ge 4p. A shell may have gaps between its marks, so its centre is a mean and needn't be a level. Weight in a distant band can pull a mark far out, and the centre too.", "Densities of states are of both spins, and are converged to about 5%, except beside narrow peaks and in dips. Those at the Fermi level are averaged over about 0.1 eV, so beside a steep edge they take in its tail.", "The rest of the states lies in shells that aren't named, such as most elements' outer s, or in no orbital, as between the atoms. Most metals' empty p shells aren't projected on, so their neighbours' counts and shares take in part of that weight.", "These states are calculated without spin–orbit coupling, which would split Pt 5d."], "values": {"filled_shells": {"Pt 5d": {"electrons_per_atom": 9.2, "centre_eV": -3.84, "lower_mark_eV": -6.1, "upper_mark_eV": -1.8}, "Ge 4s": {"electrons_per_atom": 1.5, "centre_eV": -10.02, "lower_mark_eV": -11.8, "upper_mark_eV": -3.0}, "Ge 4p": {"electrons_per_atom": 3.1, "centre_eV": -4.93, "lower_mark_eV": -7.6, "upper_mark_eV": -1.0}}, "states_at_the_fermi_level_per_eV_per_atom": 0.27, "mean_states_per_eV_per_atom_in_ranges_from_the_fermi_level": {"−1.5 to 0 eV": 0.35, "−0.3 to 0 eV": 0.22, "0 to 0.3 eV": 0.24, "0 to 1.5 eV": 0.31}, "shares_at_the_fermi_level_percent": {"Pt 5d": 39, "Ge 4p": 29, "Ge 4s": 1, "the rest": 31}, "states_at_the_fermi_level_per_eV_per_atom_of_its_element": {"Pt 5d": 0.21, "Ge 4s": 0.019, "Ge 4p": 0.46}}, "structure": {"cell": {"a": 5.453, "c": 11.599}, "sites": [["Mg", "6c", 0, 0, 0.3734], ["Pt", "9d", 0.5, 0, 0.5], ["Ge", "3a", 0, 0, 0]], "relaxed_in": "r²SCAN", "starting_structure": "a calculated one from the Alexandria database"}, "ground_state": {"method": "r²SCAN", "program": "our DFT code", "energy_above_hull_meV_per_atom": 31, "magnetic_order": "none"}, "notes_on_the_results": {"notes": ["Within 1.5 eV of the Fermi level the density of states, per eV and atom and averaged over about 0.1 eV, is highest (0.58) at −1.10 eV. Within 1.5 eV of the Fermi level it is lowest (0.21) at −0.15 eV.", "The remaining notes are on the crystal's structure and ground state.", "Spin–orbit coupling takes the ground state's density of states at the Fermi level from 0.27 to 0.20 per eV per atom."]}, "run_times": {"this_property": ["Our DFT code, r²SCAN single point with density of states (6 atoms, 8×8×8 k-mesh, 15×15×15 k-mesh for the density of states): 9 s on 16 vCPUs (AMD EPYC)."]}}